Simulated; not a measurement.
{"formula": "YAgSn2", "space_group": "P4/mmm", "property": "relaxed structure and formation energy", "method": {"name": "r²SCAN", "program": "dft", "known_error": "On alloys and other crystals with few anions or none in our tests, it missed measured formation enthalpies by 0.05 eV per atom and volumes by 1.5% on average. Its competing phases and elements may have used any of our builds. Put on one zero, their energies agreed within 0.13 meV per atom in nine of ten, but about one magnetic run in fifty ended in another state."}, "notes": ["A learned potential took the relaxation's first steps, and DFT finished it. No distortion of lower symmetry was looked for, except any that an order of spins or orbitals brings, so the crystal may be unstable against one.", "The values with spin–orbit coupling rest on a further run, with no atom moved. All the others leave it out.", "The hull is built from a list of measured and predicted phases of these elements, in the same method. Most of those were relaxed by a learned potential and then loosely by DFT, which in a few left the potential's cell as it was.", "In our tests the cohesive energies of 22 transition metals missed by 0.4 eV per atom on average, and a compound carries its elements' errors in proportion.", "The states at the Fermi level are averaged over about 0.1 eV.", "The formation energy is relative to hcp Y (ferromagnetic in r²SCAN, unlike the real metal; the moments lower that metal by about 40 meV per Y atom), fcc Ag and grey Sn.", "Our list of phases has no other structure of this formula, so none was compared.", "The relaxed crystal is itself among the listed phases, one from the Materials Project.", "r²SCAN puts grey tin, the reference for Sn, about 0.1 eV per atom too far below white tin, the metal (against the real difference in Mehl et al., arXiv:2010.07168). So a metal's formation energy can be about 0.1 eV too high for each Sn atom, as our fit to measured intermetallics also finds, with a wide scatter. That changes its energy above the hull only where elemental Sn is a competing phase."], "values": {"formation_energy_eV_per_atom": -0.435, "energy_above_hull_meV_per_atom": 65, "cohesive_energy_eV_per_atom": 3.81, "band_gap_eV": 0.0, "states_at_fermi_level_per_eV_per_atom": 0.41, "unenhanced_sommerfeld_coefficient_mJ_per_K2_per_mol_of_atoms": 0.98, "density_g_per_cm3": 7.68, "volume_Å3_per_atom": 23.48, "magnetic_order": "none", "formation_energy_with_spin_orbit_eV_per_atom": -0.434, "band_gap_with_spin_orbit_eV": 0.0, "states_at_fermi_level_with_spin_orbit_per_eV_per_atom": 0.41, "dimensions_of_bonding": 3, "is_polar": false, "nearest_neighbours_Å": {"Ag–Sn": 3.19, "Y–Sn": 3.19}, "neighbours": {"Y": "8 Sn at 3.19 Å and 4 Ag at 3.27 Å [cuboctahedron]", "Ag": "8 Sn at 3.19 Å and 4 Y at 3.27 Å", "Sn": "4 Y at 3.19 Å, 4 Ag at 3.19 Å and 4 Sn at 3.27 Å [cuboctahedron]"}, "lowest_mixture_of_other_formulas": [{"formula": "YAgSn", "space_group": "P6_3mc", "share_of_atoms": 0.75, "formation_energy_eV_per_atom": -0.666, "structure_is_from": "the Materials Project"}, {"formula": "Sn", "share_of_atoms": 0.25}], "energy_above_that_mixture_meV_per_atom": 65}, "structure": {"cell": {"a": 4.629, "c": 4.383}, "sites": [["Y", "1a", 0, 0, 0], ["Ag", "1c", 0.5, 0.5, 0], ["Sn", "2e", 0, 0.5, 0.5]], "relaxed_in": "r²SCAN", "before_relaxation": {"source": "a calculated one from the Materials Project", "space_group": "P4/mmm", "cell": {"a": 4.634, "c": 4.38}, "sites": [["Y", "1a", 0, 0, 0], ["Ag", "1c", 0.5, 0.5, 0], ["Sn", "2e", 0, 0.5, 0.5]]}}, "notes_on_the_results": {"notes": ["No lower state came from starting with parallel or opposed spins."]}, "run_times": {"relaxation_and_ground_state": ["r²SCAN single point, 12 runs: from 6 s (4 atoms, 392 k-points, light settings) to 18 s (8 atoms, 192 k-points, spin-polarised, light settings) on 4 vCPUs (AMD EPYC), summing to 2.2 min.", "r²SCAN relaxation (4 atoms, 384 k-points, 5 steps): 12 s on 4 vCPUs (AMD EPYC).", "r²SCAN relaxation (4 atoms, 2,200 k-points, 5 steps): 10 s on 16 vCPUs (AMD EPYC).", "r²SCAN single point with band energies (4 atoms, 432 k-points, bands at 228 k-points): 12 s on 4 vCPUs (AMD EPYC).", "r²SCAN single point with density of states (4 atoms, 1,458 k-points): 13 s on 4 vCPUs (AMD EPYC).", "r²SCAN+SOC single point with density of states (4 atoms, 1,458 k-points): 20 s on 16 vCPUs (AMD EPYC).", "Together these used 19 vCPU-minutes."]}}